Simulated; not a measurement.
{"formula": "Rb3ScTa2O8", "space_group": "P-3m1", "property": "orbital make-up of the electronic states", "method": {"name": "r²SCAN, with Löwdin's projections of the states", "program": "our DFT code", "known_error": "In our tests on 61 crystals, our DFT code and VASP agreed within 0.05 eV on a centre and 1 point on a share nine times in ten, but another choice of orbitals often changes a share by 10 to 60% of itself, and typically moves a centre by 0.1 eV, or by 0.3 for an early metal's d and 0.7 for a metal's p."}, "notes": ["Our DFT code projects the states on free atoms' orbitals, made orthogonal by Löwdin's method, and our own script averages over energy, so counts and shares are approximate.", "A shell's centre is the mean energy of the middle 80% of its filled states, over all its element's atoms, and its marks are the means around their 10% and 90% points. Its count includes its share of the bonds, so a formally empty shell has one too.", "What a shell has below the lowest energy that is counted, as in the 2s bands of N, O and F, is left out, so its count can be short.", "Energies are from the valence-band top, and states are counted down to −12 eV, or −17 for Rb 4p. A shell may have gaps between its marks, so its centre is a mean and needn't be a level. Weight in a distant band can pull a mark far out, and the centre too.", "The shares of the highest filled and the lowest empty state are means over any states that are degenerate with them. Those within 0.3 eV can differ, since a flatter band nearby can outweigh that state.", "The rest of the states lies in shells that aren't named, such as most elements' outer s, or in no orbital, as between the atoms. Most metals' empty p shells aren't projected on, so their neighbours' counts and shares take in part of that weight.", "The d shell of Sc is wide enough to take in part of the neighbours' states, so its weight in the filled states can be too high.", "These states are calculated without spin–orbit coupling, which would split Rb 4p and Ta 5d.", "The remaining notes are on the crystal's structure and ground state.", "In a wide-gap oxide of Ti, V, Nb, Ta, Mo or W, the gap in r²SCAN is typically 0 to 15% below the measured edge of absorption, by our tests."], "values": {"filled_shells": {"Rb 4p": {"electrons_per_atom": 6.0, "centre_eV": -8.8, "lower_mark_eV": -8.9, "upper_mark_eV": -8.7}, "Sc 3d": {"electrons_per_atom": 1.1, "centre_eV": -2.56, "lower_mark_eV": -3.3, "upper_mark_eV": -1.1}, "Ta 5d": {"electrons_per_atom": 2.6, "centre_eV": -2.63, "lower_mark_eV": -3.4, "upper_mark_eV": -1.8}, "O 2p": {"electrons_per_atom": 5.0, "centre_eV": -1.62, "lower_mark_eV": -3.2, "upper_mark_eV": -0.3}}, "shares_within_0.3_eV_of_the_valence_band_top_percent": {"O 2p": 97, "Ta 5d": 1, "the rest": 2}, "shares_within_0.3_eV_of_the_conduction_band_bottom_percent": {"Sc 3d": 58, "Ta 5d": 31, "O 2p": 5, "the rest": 6}, "shares_of_the_highest_filled_state_percent": {"O 2p": 98, "the rest": 1}, "shares_of_the_lowest_empty_state_percent": {"Sc 3d": 56, "Ta 5d": 35, "O 2p": 3, "the rest": 6}}, "structure": {"cell": {"a": 6.037, "c": 7.853}, "sites": [["Rb", "1a", 0, 0, 0], ["Rb", "2d", "1/3", "2/3", 0.3071], ["Sc", "1b", 0, 0, 0.5], ["Ta", "2d", "1/3", "2/3", 0.74], ["O", "2d", "1/3", "2/3", 0.969], ["O", "6i", 0.1653, 0.8347, 0.6582]], "relaxed_in": "r²SCAN", "starting_structure": "a calculated one from the Alexandria database"}, "ground_state": {"method": "r²SCAN", "program": "our DFT code", "energy_above_hull_meV_per_atom": 48, "magnetic_order": "none"}, "notes_on_the_results": {"notes": ["The highest energy at which Rb 4p holds most of the states is −8.62 eV, and the next band begins 5.00 eV above that."]}, "run_times": {"this_property": ["Our DFT code, r²SCAN single point with density of states (14 atoms, 100 k-points, 847-point k-mesh for the density of states): 7 s on 16 vCPUs (AMD EPYC)."]}}